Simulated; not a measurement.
{"material": "amorphous SiO₂/largely crystalline HfO₂ with an oxide layer of 50% Cs and 50% Tl", "family": "dipole layers between amorphous silica and largely crystalline hafnia", "design": {"dopant": "Tl", "codopant": "Cs", "share": 50}, "added_cations_1e14_per_cm2": {"Cs": 3.63, "Tl": 3.63}, "method": "Learned potentials made this structure. NEP89 quenched the two films, and PET-MAD relaxed them, and then, with every mass set to 25 u, melted the middle of the stack at 5000 K, held it at 3200 K for 4.5 ps, cooled it to 1400 K in 9 ps and then to 100 K, and relaxed it. r²SCAN at 500 eV (PAW, Γ point, dipole correction) then relaxed it for up to 12 steps, towards 0.12 eV/Å. Atoms tagged 0 stayed where the potentials put them, and those tagged 2 moved as one body. The undoped stacks' and crystalline oxides' values were calculated beforehand in the DFT code, with the same PAW files. A threshold shift is the vacuum step of a blank, which is the same stack with a layer of HfO₂, less this stack's.", "check_against_measurements": "This method missed its check: for six elements, differences between mean shifts were 0.32 V off, where 0.25 was allowed and predicting no change gives 0.44. That supports a large change's direction, and not its size. The other quantities are unchecked. No measured shift was compared for Cs. No measured shift was compared for Tl.", "limits": "There is no silicon channel, gate metal or fixed charge, and the layer was put at the interface by hand. The potentials have no explicit long-range electrostatics. PET-MAD's energies favour large dipoles more than r²SCAN's do, so it probably exaggerates differences between layers. The slab's free faces can set its gap. The melt's height is fixed by an assumed volume for each oxide, which the added thickness mostly repeats.", "note": "This is one small glass. Its step scatters from glass to glass by 0.6 to 1.2 V, depending on the layer, so only the mean of many is a prediction. A state's shares are as the DFT code divides it among the atoms, and another division would give other shares.", "zero_of_the_shifts": "The blank only adds HfO₂ to HfO₂, which should shift nothing, yet its vacuum step lies 0.26 ± 0.05 V from that of the stack with no layer, for an unknown cause. So the zero of these shifts is unsure by about that much, and those from the blank were mostly more negative than the measured ones.", "threshold_shift_of_all_cells_V": {"mean": -1.722, "standard_error": 0.103, "cells": 122, "mean_from_the_stack_with_no_layer": -1.457}, "r2SCAN": {"vacuum_step_hafnia_less_silica_eV": 0.903, "slab_gap_eV": 2.608, "highest_filled_state_shares": {"O": 0.63, "Si": 0.0, "Hf": 0.05, "Tl": 0.3, "Cs": 0.01}, "lowest_empty_state_shares": {"O": 0.35, "Si": 0.11, "Hf": 0.0, "Tl": 0.5, "Cs": 0.05}, "threshold_shift_V": -1.869, "largest_force_left_eV_per_angstrom": 0.435, "dopants": {"Cs": {"effective_coordination_number": 5.04, "oxygen_bond_angstrom": 3.079, "share_of_its_oxygens_on_Si": 0.55, "share_of_its_oxygens_on_Hf": 0.5}, "Tl": {"effective_coordination_number": 2.23, "oxygen_bond_angstrom": 2.434, "share_of_its_oxygens_on_Si": 0.56, "share_of_its_oxygens_on_Hf": 0.56}}, "Si_O_Si_bridges": 45, "oxygens_on_one_Si": 6, "O_O_bonds": 0}, "HSE06_on_that_structure": {"vacuum_step_hafnia_less_silica_eV": 0.821, "slab_gap_eV": 3.269}, "structure_from_the_learned_potentials": {"cell_angstrom": [10.5, 10.5, 30.0], "elements": "O Si Si Si O O O Si O O O O O O O Si O O Si Si O O Si O O Si O O Si O Si O Si O Si O O O Si O O O O O Si Si O O O Si O O O O Si O O Si O O O O O Si O Si O Si Si Si O O O O Hf O O O Hf Hf O Hf O Hf Hf O O Hf O O O O Hf O O O O Hf Hf O O O Hf O O Hf O O O O Hf O Hf Hf O O Hf Hf Hf O O O O O O O O O Hf O O Hf Hf Hf Hf O O O O Hf O O O O Tl Cs Cs Cs Tl O O O Cs O Tl Tl", "tags": "000101011001010100111011011100010111100000010000100101010111101011000101121212111112222212121112122222221121222112121211212212111121221211222111111111111111", "positions_angstrom": [[7.743, 0.365, 5.668], [9.655, 6.299, 8.286], [7.18, 1.645, 6.543], [8.657, 6.978, 11.221], [1.966, 5.513, 5.87], [2.674, 3.854, 9.835], [10.245, 7.582, 7.501], [2.684, 9.362, 10.389], [2.296, 0.42, 10.856], [6.762, 8.245, 5.473], [7.498, 1.3, 8.121], [10.394, 10.296, 10.941], [8.402, 5.485, 7.636], [6.071, 9.636, 12.535], [0.429, 5.288, 8.208], [10.144, 10.32, 12.588], [3.124, 0.401, 6.894], [3.268, 7.054, 7.632], [0.453, 7.897, 14.505], [2.211, 4.549, 11.232], [8.047, 5.77, 11.966], [9.973, 4.476, 5.916], [4.888, 5.787, 11.331], [5.282, 7.104, 12.213], [5.882, 6.712, 7.46], [0.984, 7.077, 11.862], [7.652, 8.221, 11.011], [7.205, 0.036, 10.255], [1.796, 0.036, 7.764], [5.55, 1.588, 6.343], [4.544, 6.226, 8.219], [1.887, 8.152, 11.083], [3.195, 3.532, 8.31], [9.161, 6.611, 9.73], [0.291, 2.742, 12.378], [0.289, 1.249, 13.077], [0.199, 2.359, 10.762], [1.057, 1.199, 8.658], [6.973, 10.341, 8.67], [4.412, 6.795, 5.334], [4.245, 4.676, 7.836], [9.366, 8.758, 5.482], [4.045, 2.17, 8.419], [5.682, 4.418, 11.398], [7.913, 9.271, 6.062], [8.308, 4.665, 6.238], [7.144, 5.593, 5.435], [2.264, 9.379, 8.809], [3.385, 5.413, 11.898], [2.872, 6.86, 6.054], [5.365, 10.351, 8.312], [4.709, 6.37, 9.799], [7.734, 9.245, 7.711], [4.213, 9.153, 10.832], [6.051, 6.814, 5.849], [1.839, 3.376, 12.325], [7.751, 3.126, 6.212], [7.397, 9.662, 11.625], [0.358, 9.365, 13.702], [1.206, 7.918, 15.942], [1.322, 6.967, 13.446], [1.903, 3.441, 7.298], [9.979, 7.658, 11.882], [0.908, 4.65, 6.775], [1.002, 5.626, 11.112], [4.755, 8.649, 12.32], [0.64, 10.018, 6.793], [0.274, 8.526, 6.302], [4.538, 0.976, 7.461], [0.846, 0.962, 10.264], [1.712, 7.989, 5.664], [8.522, 10.249, 12.649], [9.618, 5.113, 16.784], [2.197, 5.831, 22.845], [0.285, 2.302, 20.455], [10.17, 2.336, 22.638], [3.799, 8.903, 13.547], [2.198, 9.332, 22.848], [4.524, 2.599, 20.602], [9.049, 3.804, 18.174], [5.921, 0.619, 20.99], [10.115, 5.976, 20.54], [2.932, 3.621, 17.37], [3.664, 9.33, 24.245], [6.328, 0.587, 23.143], [7.443, 2.338, 22.846], [4.916, 5.836, 22.661], [6.328, 7.585, 23.144], [0.362, 3.106, 18.553], [4.959, 0.584, 24.618], [0.535, 8.658, 18.667], [7.774, 4.087, 24.662], [10.127, 9.296, 20.351], [2.466, 2.266, 19.891], [0.744, 4.216, 20.98], [7.441, 9.337, 22.848], [3.322, 6.131, 18.778], [3.664, 2.33, 24.245], [8.92, 2.335, 24.226], [10.213, 7.586, 24.593], [7.772, 0.588, 24.661], [10.169, 5.835, 22.638], [3.663, 5.83, 24.243], [4.915, 9.336, 22.662], [0.984, 7.577, 20.994], [4.953, 9.257, 20.477], [2.516, 7.58, 24.662], [7.832, 2.32, 17.649], [2.516, 4.08, 24.661], [4.959, 7.582, 24.619], [1.084, 0.581, 23.126], [6.23, 9.203, 18.931], [2.315, 7.746, 19.385], [1.084, 4.08, 23.124], [3.706, 7.576, 20.865], [2.515, 0.58, 24.666], [10.153, 7.046, 17.09], [8.92, 5.834, 24.226], [2.197, 4.309, 18.945], [6.194, 7.598, 21.035], [10.214, 4.082, 24.594], [8.434, 7.765, 17.575], [10.211, 0.585, 24.594], [4.959, 4.084, 24.62], [3.514, 4.359, 20.524], [4.916, 2.337, 22.662], [3.374, 9.474, 19.253], [0.754, 6.027, 18.789], [4.843, 5.89, 20.434], [5.44, 2.083, 18.966], [2.198, 2.329, 22.848], [7.345, 7.547, 19.229], [1.083, 7.582, 23.124], [8.92, 9.335, 24.226], [7.345, 1.284, 19.325], [7.443, 5.836, 22.847], [6.042, 6.142, 18.847], [8.919, 7.644, 20.572], [7.774, 7.585, 24.66], [6.328, 4.086, 23.144], [10.169, 9.335, 22.638], [5.928, 4.068, 21.033], [0.734, 0.434, 20.977], [8.786, 2.491, 20.064], [2.766, 0.291, 14.31], [5.564, 4.121, 16.801], [1.575, 4.483, 15.101], [8.06, 3.559, 10.139], [8.041, 5.006, 14.113], [9.754, 3.687, 13.023], [8.66, 10.293, 19.558], [8.618, 5.278, 19.456], [6.444, 8.77, 15.674], [9.54, 7.291, 14.994], [2.707, 0.989, 17.785], [4.74, 2.308, 11.74]]}, "structure_after_r2SCAN": {"cell_angstrom": [10.5, 10.5, 30.0], "elements": "O Si Si Si O O O Si O O O O O O O Si O O Si Si O O Si O O Si O O Si O Si O Si O Si O O O Si O O O O O Si Si O O O Si O O O O Si O O Si O O O O O Si O Si O Si Si Si O O O O Hf O O O Hf Hf O Hf O Hf Hf O O Hf O O O O Hf O O O O Hf Hf O O O Hf O O Hf O O O O Hf O Hf Hf O O Hf Hf Hf O O O O O O O O O Hf O O Hf Hf Hf Hf O O O O Hf O O O O Tl Cs Cs Cs Tl O O O Cs O Tl Tl", "tags": "000101011001010100111011011100010111100000010000100101010111101011000101121212111112222212121112122222221121222112121211212212111121221211222111111111111111", "positions_angstrom": [[7.743, 0.365, 5.668], [9.655, 6.299, 8.286], [7.18, 1.645, 6.543], [8.607, 6.994, 11.2], [1.966, 5.513, 5.87], [2.664, 3.886, 9.829], [10.245, 7.582, 7.501], [2.662, 9.374, 10.406], [2.292, 0.442, 10.85], [6.762, 8.245, 5.473], [7.498, 1.3, 8.121], [10.364, 10.376, 10.901], [8.402, 5.485, 7.636], [6.04, 9.675, 12.536], [0.429, 5.288, 8.208], [10.143, 10.41, 12.538], [3.124, 0.401, 6.894], [3.268, 7.054, 7.632], [0.439, 8.041, 14.442], [2.189, 4.606, 11.216], [7.95, 5.777, 11.897], [9.973, 4.476, 5.916], [4.875, 5.813, 11.35], [5.287, 7.127, 12.218], [5.882, 6.712, 7.46], [0.938, 7.095, 11.878], [7.625, 8.254, 11.004], [7.197, 0.054, 10.252], [1.796, 0.036, 7.764], [5.55, 1.588, 6.343], [4.544, 6.226, 8.219], [1.817, 8.191, 11.097], [3.195, 3.532, 8.31], [9.142, 6.637, 9.715], [0.27, 2.818, 12.353], [0.221, 1.344, 13.075], [0.233, 2.423, 10.737], [1.057, 1.199, 8.658], [6.973, 10.341, 8.67], [4.412, 6.795, 5.334], [4.245, 4.676, 7.836], [9.366, 8.758, 5.482], [4.045, 2.17, 8.419], [5.601, 4.407, 11.479], [7.913, 9.271, 6.062], [8.308, 4.665, 6.238], [7.144, 5.593, 5.435], [2.264, 9.379, 8.809], [3.341, 5.51, 11.859], [2.872, 6.86, 6.054], [5.365, 10.351, 8.312], [4.751, 6.357, 9.794], [7.734, 9.245, 7.711], [4.19, 9.13, 10.825], [6.051, 6.814, 5.849], [1.812, 3.466, 12.346], [7.751, 3.126, 6.212], [7.368, 9.688, 11.634], [0.417, 9.441, 13.567], [1.234, 8.216, 15.858], [1.235, 6.958, 13.476], [1.903, 3.441, 7.298], [9.918, 7.641, 11.901], [0.908, 4.65, 6.775], [0.965, 5.663, 11.086], [4.734, 8.667, 12.336], [0.64, 10.018, 6.793], [0.274, 8.526, 6.302], [4.538, 0.976, 7.461], [0.862, 1.01, 10.26], [1.712, 7.989, 5.664], [8.514, 10.296, 12.633], [9.52, 5.723, 16.9], [2.337, 6.921, 22.945], [0.541, 3.31, 20.546], [10.31, 3.426, 22.739], [3.708, 8.909, 13.492], [2.338, 10.422, 22.948], [4.712, 3.737, 20.702], [9.099, 4.439, 18.383], [6.035, 1.704, 21.115], [10.213, 6.911, 20.619], [3.099, 4.775, 17.408], [3.803, 10.42, 24.346], [6.468, 1.677, 23.244], [7.583, 3.429, 22.946], [5.055, 6.927, 22.762], [6.468, 8.675, 23.244], [0.542, 4.057, 18.628], [5.098, 1.674, 24.718], [0.762, 9.833, 18.81], [7.914, 5.177, 24.762], [10.325, 10.278, 20.465], [2.688, 3.355, 19.972], [0.955, 5.256, 21.07], [7.58, 10.427, 22.949], [3.457, 7.255, 18.817], [3.803, 3.42, 24.346], [9.06, 3.426, 24.326], [10.352, 8.676, 24.693], [7.912, 1.678, 24.761], [10.309, 6.925, 22.739], [3.802, 6.921, 24.344], [5.055, 10.426, 22.763], [1.104, 8.607, 21.08], [5.006, 10.368, 20.628], [2.655, 8.67, 24.762], [7.931, 2.938, 17.698], [2.655, 5.171, 24.762], [5.099, 8.672, 24.719], [1.224, 1.671, 23.227], [6.28, 10.581, 18.987], [2.444, 8.842, 19.476], [1.223, 5.17, 23.224], [3.843, 8.656, 20.971], [2.655, 1.67, 24.767], [10.116, 7.57, 17.082], [9.06, 6.924, 24.326], [2.348, 5.4, 19.004], [6.354, 8.836, 21.105], [10.354, 5.172, 24.695], [8.59, 8.63, 17.61], [10.351, 1.675, 24.694], [5.099, 5.174, 24.72], [3.72, 5.492, 20.511], [5.056, 3.427, 22.763], [3.485, 10.566, 19.364], [0.807, 7.035, 18.81], [5.042, 7.03, 20.512], [5.601, 3.175, 19.057], [2.338, 3.419, 22.948], [7.521, 8.944, 19.29], [1.223, 8.672, 23.224], [9.059, 10.425, 24.326], [7.343, 2.01, 19.398], [7.582, 6.926, 22.947], [6.264, 7.436, 18.99], [9.066, 8.569, 20.548], [7.913, 8.675, 24.761], [6.468, 5.176, 23.245], [10.308, 10.425, 22.739], [6.092, 5.209, 21.132], [0.915, 1.446, 21.067], [9.034, 3.105, 20.086], [2.842, -0.331, 15.192], [5.67, 5.743, 16.828], [1.287, 4.367, 15.365], [7.967, 3.544, 10.148], [7.99, 5.086, 14.058], [9.678, 3.75, 12.933], [8.672, 10.946, 19.613], [8.827, 5.889, 19.696], [7.99, 11.02, 15.832], [9.495, 7.653, 15.009], [3.476, 2.197, 17.816], [4.615, 2.366, 12.097]]}, "run_times": ["melt and quench of 2 cells with the learned potential PET-MAD, 64 runs (156 atoms): 1,880 to 4,487 s each on 4 vCPUs (AMD EPYC, Intel Xeon).", "r²SCAN relaxation, 124 runs (156 atoms): 123 to 1,184 s each on 16 vCPUs (AMD EPYC, Intel Xeon).", "HSE06 single point, 4 runs (156 atoms): 455 to 1,571 s each on 16 vCPUs (AMD EPYC, Intel Xeon)."]}